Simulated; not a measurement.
{"formula": "NdScO3", "space_group": "Pnma", "property": "the elastic constants, and the bulk, shear and Young's moduli", "method": {"name": "small strains, starting from the crystal as relaxed in r²SCAN+rVV10", "program": "our DFT code", "run_in": "r²SCAN+rVV10", "as_run": ["Our DFT code strained the relaxed crystal, in r²SCAN+rVV10."], "in_general": "The cell is strained slightly along each independent direction, its atoms are relaxed, and the elastic constants are read from the stresses, in the ground state's own method and magnetic order. The moduli are Hill's means for a dense polycrystal at 0 K. They say how a perfect crystal gives at first, and nothing of when it yields or breaks. Our DFT code, VASP or ABINIT gives the forces and stresses, and our own scripts fit the constants to them. Outside our DFT code they also relax the atoms, and they correct VASP's stress for its cutoff.", "caveats": ["Our PAW files hold the 4f electrons of Nd in the core, as those of a trivalent ion, so its 4f moments and levels are left out unless a method treats that shell by name."]}, "notes": ["Our DFT code strained the relaxed crystal, in r²SCAN+rVV10."], "values": {"bulk_modulus_in_GPa": 178, "shear_modulus_in_GPa": 90, "Young's_modulus_in_GPa": 231}, "structure": {"cell": {"a": 5.785, "b": 7.993, "c": 5.565}, "sites": [["Nd", "4c", 0.0564, 0.25, 0.4847], ["Sc", "4a", 0, 0, 0], ["O", "4c", 0.4609, 0.25, 0.6076], ["O", "8d", 0.2, 0.5568, 0.6987]], "relaxed_in": "r²SCAN+rVV10", "starting_structure": "a measured one from the Crystallography Open Database"}, "notes_on_the_results": {"notes": ["Elastic constants in GPa (atoms relaxed under strains of about 1%, x along a and y in the plane of a and b): C₁₁ = 291, C₁₂ = 118, C₁₃ = 136, C₂₂ = 276, C₂₃ = 118, C₃₃ = 297, C₄₄ = 91.4, C₅₅ = 88.0, C₆₆ = 108.", "A polycrystal, by Hill's mean: bulk modulus 178 GPa, shear modulus 89.8 GPa, Young's modulus 231 GPa, Poisson's ratio 0.28."]}, "run_times": {"this_calculation": ["Our DFT code, r²SCAN+rVV10 relaxation in a fixed cell for the elastic constants, 6 runs (20 atoms, 72 k-points): from 22 s (4 steps) to 58 s (5 steps) on 16 vCPUs, summing to 4.1 min."]}}